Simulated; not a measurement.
{"subject": "Diffusion of one Cu adatom at a close-packed step of Pd(100)", "series": ["Adatoms at a close-packed step of Pd(100), in which the adatom changes", "Cu adatoms at a close-packed step of metals' fcc (100) faces, in which the substrate's metal changes"], "substrate": "The cell has Pd₈₀ and one adatom, in 10.96 × 12.56 Å at 84°, and is 23.5 Å high. It was cut from the fcc crystal (a = 3.875 Å in PBEsol), with close-packed rows along x, and its lowest 40 atoms are held. The slab is the vicinal (9 1 1) face, whose straight steps have no kinks and lie only four or five rows apart. The clean slab was relaxed in each semilocal method, also from one random shake, which found nothing lower by over 0.02 eV. No other reconstruction was tried, whatever the real face does.", "method": {"PBEsol": "Plane-wave PAW in the DFT code, with a cutoff of 420 eV (the middle of a smooth one), 3 × 3 k-points centred on Γ, Gaussian smearing of 0.15 eV extrapolated to zero, and a dipole correction. Sites and saddles were run without spin, unless a test of each found a lower magnetic state. Each site and saddle is converged to 0.03 eV/Å on DFT's own forces, and each saddle's DFT curvature along its path is negative or nearly zero, unless a doubt says otherwise. Forces had an SCF tolerance of 1e-6 eV an atom, which is looser than the default. Each energy had the default, and the program's search for lower electronic states. In a magnetic slab that search keeps the order of the slab's moments.", "r²SCAN+rVV10": "Converged in the same way at its own lattice constant (+0.4%), with a cutoff of 450 eV. Its points began at PBEsol's, and it had no search of its own for other sites or paths.", "RPBE": "Converged in the same way at its own lattice constant (+2.7%), with a cutoff of 420 eV. Its points began at PBEsol's, and it had no search of its own for other sites or paths.", "search": "The learned potential PET-MAD-S v1.6.0, corrected to this case's 24 PBEsol points, proposed the structures. From 20 unlike places it found 4 sites and traced 6 paths between sites, and 1 exchange with one surface atom, of which DFT followed the lowest if it came within about 0.6 eV of the hops. Every energy here is DFT's, but which sites a saddle joins, and the stability of each point in other directions, rest on that corrected potential.", "left_out": "The energies have no zero-point or thermal part, and no spin–orbit coupling. The cell is neutral, and the surface has no defects but those named."}, "known_errors": ["Against 5 measured barriers along steps, r²SCAN+rVV10's median error is 35% (0.27 eV), and against 10 measured Ehrlich–Schwoebel barriers it is 0.15 eV (120% of their mean size), with 0.68 eV the worst. PBEsol's are 39% and 136%, and RPBE's 30% and 98%. Always guessing the median measured value would err by 18% and 0.05 eV (44%), so both miss our marks. It was noticed afterwards that one measured descent probably counts from a trap at the step's brink. Counted so, r²SCAN+rVV10's median error falls to 0.10 eV (85%), which still misses. Real steps have kinks, at which descent can be easier. On flat faces, mostly of metals, r²SCAN+rVV10's barriers have a median error of 26% against 87 measurements, which misses our mark of 20%.", "Against 26 measured adsorption energies of metal atoms, nearly all on metals, r²SCAN+rVV10's median error is 26% (0.53 eV; always guessing the measured median gives 15%), and it binds too strongly in 21. That misses our mark of 10%.", "A harder search from other starts, begun on another potential, was made for 7 random cases of this sort (1 slower one had not ended, and may do worse). It changed none of 27 barriers by over 0.03 eV, and 1 more had a value in only one of the searches. Rearranged structures are only met by chance, and it met one over 0.1 eV below the usual search's lowest in none of those cases.", "In 4 random cases at steps, one more layer with a finer k-mesh and more vacuum changed barriers by a mean of 0.02 eV (4% of their mean size) and at most 0.05 eV, and adsorption energies by a mean of 0.01 eV (1% or less of their mean size) and at most 0.01 eV. It changed one case's Ehrlich–Schwoebel barriers by more, from +0.09 to -0.06 eV by a hop, and from -0.07 to -0.16 by exchange. Wider terraces weren't tried. "], "meanings": "An adsorption energy is from the clean slab and the free atom, and is negative where the atom binds. The terrace's hop runs along the step, between the first and second rows behind the edge's own. A barrier for descending counts from the lowest site at the brink, or from the terrace's if the brink has none. An Ehrlich–Schwoebel barrier is the descent's saddle less that of the terrace's hop. In an exchange the adatom takes the place of an atom of the edge, and pushes it out to the step's foot. Exchange on the terrace and along the foot isn't covered, though on some (100) faces it is the terrace's easier move.", "doubts": ["Some of these results are doubtful; see the notes after them."], "energies_eV": {"barrier for hopping on the terrace": {"PBEsol": 0.768, "r²SCAN+rVV10": 0.747, "RPBE": 0.61}, "barrier for hopping along the step's foot": {"PBEsol": 0.523, "r²SCAN+rVV10": 0.526, "RPBE": 0.431}, "barrier for descending by a hop": {"PBEsol": 0.954, "r²SCAN+rVV10": 1.006, "RPBE": 0.771}, "Ehrlich–Schwoebel barrier, by a hop": {"PBEsol": 0.232, "r²SCAN+rVV10": 0.319, "RPBE": 0.191}, "barrier for descending by exchange": {"PBEsol": 0.807, "r²SCAN+rVV10": 0.744, "RPBE": 0.668}, "Ehrlich–Schwoebel barrier, by exchange": {"PBEsol": 0.086, "r²SCAN+rVV10": 0.058, "RPBE": 0.088}, "energy at the step's foot, from the terrace": {"PBEsol": -0.329, "r²SCAN+rVV10": -0.333, "RPBE": -0.248}, "adsorption energy at the step's foot": {"PBEsol": -4.074, "r²SCAN+rVV10": -4.101, "RPBE": -3.04}}, "agreement_between_methods": ["The barrier for hopping along the step's foot spans 0.095 eV among these 3 methods, or 19% of their mean size.", "The adsorption energy at the step's foot spans 1.061 eV among these 3 methods, or 28% of their mean size.", "Of descent by a hop and descent by exchange, descent by exchange is lower in PBEsol, r²SCAN+rVV10 and RPBE.", "They agree on the sign of each energy that more than one of them gives."], "rates_per_second": {"about": "At 25, 100, 250 and 400 °C, for crossing one copy of that saddle from the site that its barrier counts from, by transition-state theory with no tunnelling or recrossing. Every method takes PBEsol's prefactors, which treat the adatom alone, on a held slab, as a quantum harmonic oscillator. The prefactors haven't been checked against measurements, and an error of 0.1 eV in a barrier changes a rate 49-fold at 25 °C and 5.6-fold at 400 °C.", "hopping on the terrace": {"prefactor": "3.9e12, 3.8e12, 3.8e12, 3.8e12 (from vibrations of 4.2, 4.3 and 4.9 THz at the site, and 4.0 and 5.7 THz across the saddle)", "PBEsol": "4.0e-1, 1.6e2, 1.5e5, 6.8e6", "r²SCAN+rVV10": "9.1e-1, 3.1e2, 2.4e5, 9.8e6", "RPBE": "1.9e2, 2.2e4, 5.1e6, 1.0e8", "fastest_over_slowest": "4.7e2, 1.4e2, 33, 15"}, "hopping along the step's foot": {"prefactor": "4.6e12, 4.5e12, 4.5e12, 4.5e12 (from vibrations of 3.9, 4.0 and 5.1 THz at the site, and 3.0 and 5.9 THz across the saddle)", "PBEsol": "6.6e3, 3.9e5, 4.1e7, 5.5e8", "r²SCAN+rVV10": "5.9e3, 3.6e5, 3.9e7, 5.2e8", "RPBE": "2.4e5, 6.9e6, 3.2e8, 2.7e9", "fastest_over_slowest": "40, 19, 8.2, 5.1"}, "descending by a hop": {"prefactor": "4.0e12, 4.0e12, 4.0e12, 4.0e12 (from vibrations of 4.1, 4.2 and 5.0 THz at the site, and 3.9 and 5.6 THz across the saddle)", "PBEsol": "3.0e-4, 5.2e-1, 2.6e3, 2.9e5", "r²SCAN+rVV10": "4.0e-5, 1.0e-1, 8.1e2, 1.2e5", "RPBE": "3.7e-1, 1.5e2, 1.5e5, 6.7e6", "fastest_over_slowest": "9.4e3, 1.5e3, 1.8e2, 57"}, "descending by exchange": {"prefactor": "3.9e12, 3.8e12, 3.8e12, 3.8e12 (assumed to be that for hopping on the terrace, so these rates may be tenfold off or more)", "PBEsol": "8.8e-2, 4.8e1, 6.4e4, 3.5e6", "r²SCAN+rVV10": "1.0e0, 3.4e2, 2.6e5, 1.0e7", "RPBE": "2.0e1, 3.7e3, 1.4e6, 3.8e7", "fastest_over_slowest": "2.2e2, 75, 22, 11"}}, "sites_and_saddles_in_PBEsol": {"terrace site": {"nearest_neighbours_A": "3 Pd at 2.48, 1 Pd at 2.49", "distance_beyond_the_edge's_row_A": -4.03, "height_over_the_edge's_row_A": 1.57, "most_displaced_atom_of_the_slab": "Pd, by 0.06 Å", "adatom's_Bader_charge_e": 0.2, "adatom's_Hirshfeld_moment_muB": 0.0, "change_in_the_work_function_eV": -0.13, "atoms_around_the_adatom_A": "Cu 0.00 0.00 0.00; Pd -1.41 -1.17 -1.67; Pd 1.41 -1.17 -1.67; Pd 1.41 1.61 -1.27; Pd -1.41 1.61 -1.27; Pd 0.00 0.50 -3.33"}, "saddle on the terrace": {"energy_over_the_terrace_site_eV": 0.768, "nearest_neighbours_A": "2 Pd at 2.38", "distance_beyond_the_edge's_row_A": -4.02, "height_over_the_edge's_row_A": 1.92, "most_displaced_atom_of_the_slab": "Pd, by 0.09 Å", "adatom's_Bader_charge_e": 0.21, "adatom's_Hirshfeld_moment_muB": 0.0, "change_in_the_work_function_eV": -0.25, "adatom's_rough_share_of_the_motion_along_the_path": 0.95, "atoms_around_the_adatom_A": "Cu 0.00 0.00 0.00; Pd 0.00 1.70 -1.67; Pd 0.00 -1.16 -2.08; Pd 2.73 1.60 -1.61; Pd -2.73 1.61 -1.61; Pd -2.73 -1.08 -2.00; Pd 2.73 -1.09 -2.00; Pd 1.37 0.54 -3.71; Pd -1.37 0.55 -3.71"}, "site at the brink": {"energy_over_the_terrace_site_eV": 0.047, "nearest_neighbours_A": "2 Pd at 2.48, 2 Pd at 2.49", "distance_beyond_the_edge's_row_A": -1.32, "height_over_the_edge's_row_A": 1.55, "most_displaced_atom_of_the_slab": "Pd, by 0.06 Å", "adatom's_Bader_charge_e": 0.19, "adatom's_Hirshfeld_moment_muB": 0.0, "change_in_the_work_function_eV": -0.13, "atoms_around_the_adatom_A": "Cu 0.00 0.00 0.00; Pd -1.41 -1.16 -1.68; Pd 1.41 -1.16 -1.68; Pd 1.40 1.58 -1.31; Pd -1.40 1.58 -1.31; Pd 0.00 0.54 -3.34"}, "saddle of the descent by a hop": {"energy_over_the_terrace_site_eV": 1.001, "nearest_neighbours_A": "2 Pd at 2.39", "distance_beyond_the_edge's_row_A": 0.67, "height_over_the_edge's_row_A": 1.78, "most_displaced_atom_of_the_slab": "Pd, by 0.06 Å", "adatom's_Bader_charge_e": 0.18, "adatom's_Hirshfeld_moment_muB": 0.0, "change_in_the_work_function_eV": -0.26, "adatom's_rough_share_of_the_motion_along_the_path": 0.99, "atoms_around_the_adatom_A": "Cu 0.00 0.00 0.00; Pd 1.43 -0.39 -1.87; Pd -1.43 -0.39 -1.87; Pd 0.00 1.39 -3.33; Pd 1.37 -3.05 -2.22; Pd -1.38 -3.05 -2.22; Pd 0.00 -1.38 -3.91"}, "saddle of the descent by exchange": {"energy_over_the_terrace_site_eV": 0.854, "nearest_neighbours_A": "1 Pd at 2.36, 1 Pd at 2.37, 1 Pd at 2.42, 1 Pd at 2.58, 1 Pd at 2.64", "distance_beyond_the_edge's_row_A": -0.89, "height_over_the_edge's_row_A": 0.69, "most_displaced_atom_of_the_slab": "Pd, by 1.27 Å, with its neighbours 1 Cu at 2.37, 1 Pd at 2.52, 1 Pd at 2.63, 1 Pd at 2.73 Å", "adatom's_Bader_charge_e": 0.2, "adatom's_Hirshfeld_moment_muB": 0.0, "change_in_the_work_function_eV": -0.04, "adatom's_rough_share_of_the_motion_along_the_path": 0.53, "atoms_around_the_adatom_A": "Cu 0.00 0.00 0.00; Pd -0.94 -1.97 -0.90; Pd -1.04 2.13 -0.05; Pd 2.09 1.09 -0.52; Pd 0.55 -0.01 -2.52; Pd 1.88 -1.65 -0.85; Pd -2.11 -0.01 -2.48; Pd 0.58 2.71 -2.04; Pd -3.51 1.04 -0.53; Pd -3.61 -1.67 -0.90; Pd 0.54 -2.75 -2.98; Pd -2.23 2.77 -2.18"}, "site at the step's foot": {"energy_over_the_terrace_site_eV": -0.329, "nearest_neighbours_A": "1 Pd at 2.47, 1 Pd at 2.48, 2 Pd at 2.57, 1 Pd at 2.65", "distance_beyond_the_edge's_row_A": 2.72, "height_over_the_edge's_row_A": -0.23, "most_displaced_atom_of_the_slab": "Pd, by 0.10 Å", "adatom's_Bader_charge_e": 0.22, "adatom's_Hirshfeld_moment_muB": 0.0, "change_in_the_work_function_eV": -0.06, "atoms_around_the_adatom_A": "Cu 0.00 0.00 0.00; Pd 1.43 -0.98 -1.77; Pd -1.43 -0.98 -1.76; Pd -1.38 1.72 -1.30; Pd 1.38 1.73 -1.30; Pd 0.00 -2.65 -0.18; Pd 0.00 0.64 -3.43; Pd 2.74 -2.72 -0.19; Pd -2.74 -2.72 -0.18"}, "saddle along the step's foot": {"energy_over_the_terrace_site_eV": 0.194, "nearest_neighbours_A": "1 Pd at 2.36, 1 Pd at 2.62, 2 Pd at 2.67", "distance_beyond_the_edge's_row_A": 2.38, "height_over_the_edge's_row_A": 0.19, "most_displaced_atom_of_the_slab": "Pd, by 0.23 Å", "adatom's_Bader_charge_e": 0.22, "adatom's_Hirshfeld_moment_muB": 0.0, "change_in_the_work_function_eV": -0.09, "adatom's_rough_share_of_the_motion_along_the_path": 0.95, "atoms_around_the_adatom_A": "Cu 0.00 0.00 0.00; Pd 0.00 -0.62 -2.28; Pd 0.00 2.06 -1.62; Pd 1.35 -2.24 -0.53; Pd -1.35 -2.24 -0.53; Pd 2.74 -0.52 -2.05; Pd -2.74 -0.52 -2.05; Pd -2.73 2.13 -1.68; Pd 2.73 2.13 -1.68; Pd 1.38 1.05 -3.82; Pd -1.38 1.05 -3.82"}}, "clean_surface": {"work_function_eV": {"PBEsol": 5.15, "r²SCAN+rVV10": 5.07, "RPBE": 4.82}, "largest_Hirshfeld_moment_of_an_atom_muB": {"PBEsol": 0.0, "r²SCAN+rVV10": 0.48, "RPBE": 0.33}}, "free_atom": {"moment_muB": {"PBEsol": 1.0, "r²SCAN+rVV10": 1.0, "RPBE": 1.0}}, "notes_on_the_results": {"doubts": ["The clean slab is magnetic in r²SCAN+rVV10 (up to 0.48 μB on an atom) and RPBE (up to 0.33 μB on an atom), but not in PBEsol. That magnetism may be an error of the functional, which its values then carry."]}, "run_times": ["r²SCAN+rVV10 relaxation of a bulk metal in the DFT code (1 atoms): 9 s on 8 vCPUs (AMD EPYC).", "r²SCAN+rVV10 relaxation of a clean slab (80 atoms): 90 s on one H100.", "PBEsol relaxation of a bulk metal in the DFT code (1 atoms): 7 s on 8 vCPUs (AMD EPYC).", "PBEsol relaxation of a clean slab, 2 runs (80 atoms): 15 to 28 s each on one H100.", "search for sites and paths on the learned potential PET-MAD-S v1.6.0 (81 atoms): 417 s on 8 vCPUs (AMD EPYC).", "PBEsol single points that steer the search in the DFT code, 3 runs (81 atoms): 16 to 24 s each on one H100.", "search for sites and paths on the learned potential PET-MAD-S v1.6.0, corrected to the DFT points so far, 2 runs (81 atoms): 365 to 646 s each on 8 vCPUs (AMD EPYC, Intel Xeon).", "PBEsol points that settle a minimum, and its search for lower states, in the DFT code, 3 runs (81 atoms): 33 to 45 s each on one H100.", "PBEsol points that settle a saddle, and its search for lower states, in the DFT code, 4 runs (81 atoms): 39 to 67 s each on one H100.", "PBEsol single point of a clean slab, with the search for lower states, in the DFT code (80 atoms): 31 s on one H100.", "PBEsol states of a free atom in the DFT code (1 atoms): 11 s on 8 vCPUs (AMD EPYC).", "PBEsol single points for the adatom's vibrations in the DFT code, 6 runs (81 atoms): 19 to 32 s each on one H100.", "r²SCAN+rVV10 single point of a clean slab, with the search for lower states, in the DFT code (80 atoms): 29 s on one H100.", "r²SCAN+rVV10 states of a free atom in the DFT code (1 atoms): 31 s on 8 vCPUs (AMD EPYC).", "r²SCAN+rVV10 points that settle a minimum, and its search for lower states, in the DFT code, 3 runs (81 atoms): 36 to 47 s each on one H100.", "r²SCAN+rVV10 points that settle a saddle, and its search for lower states, in the DFT code, 4 runs (81 atoms): 46 to 55 s each on one H100.", "RPBE relaxation of a bulk metal in the DFT code (1 atoms): 12 s on 8 vCPUs (AMD EPYC).", "RPBE relaxation of a clean slab, 2 runs (80 atoms): 16 to 27 s each on one H100.", "RPBE single point of a clean slab, with the search for lower states, in the DFT code (80 atoms): 23 s on one H100.", "RPBE states of a free atom in the DFT code (1 atoms): 11 s on 8 vCPUs (AMD EPYC).", "RPBE points that settle a minimum, and its search for lower states, in the DFT code, 3 runs (81 atoms): 37 to 41 s each on one H100.", "RPBE points that settle a saddle, and its search for lower states, in the DFT code, 4 runs (81 atoms): 38 to 55 s each on one H100."]}